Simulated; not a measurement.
{"formula": "C13H17FO3S", "space_group": "P2_1", "property": "refractive index and optical absorption", "method": {"name": "r²SCAN+rVV10 by independent particles, moved to HSE06's gap, without excitons, local fields, phonons or spin–orbit coupling", "program": "dft", "known_error": "In our tests on three crystals of molecules or rare-gas atoms the refractive index was 6 to 9% too high, partly because their relaxed cells are denser than the measured ones."}, "notes": ["Local fields, which are strong in a molecule or a molecular ion, would lower the index most along its bonds, and can halve the birefringence, though they hardly changed a carbonate's.", "The onsets rest on HSE06's gap, which is too narrow in such crystals, and leave out excitons, which lower a real edge and so take back much of that error, or reverse it. In our two tests, that gap lay 0.3 and 0.4 eV above the measured edge of absorption.", "Coordinates of k are in the reciprocal axes of the conventional cell.", "The remaining notes are on the crystal's structure and ground state.", "In a crystal of molecules, the gap in r²SCAN+rVV10 was typically 35 to 45% narrower than by G₀W₀ in our tests."], "caution": "The crystal's structure or ground state is in some doubt; see the notes after the results.", "values": {"refractive_index_at_long_wavelengths": 1.66, "electronic_permittivity": 2.77, "refractive_index_at_589_nm": 1.69, "refractive_index_at_589_nm_by_polarisation": {"nearly perpendicular to the bc plane": 1.6, "along b": 1.71, "at 3° from c": 1.77}, "birefringence_at_long_wavelengths": 0.147, "birefringence_at_589_nm": 0.169, "abbe_number": 33, "onset_of_direct_absorption_at_1_per_μm_eV": 5.2, "onset_above_band_gap_eV": 0.12, "onset_of_direct_absorption_at_10_per_μm_eV": 5.22, "direct_absorption_at_589_nm_per_μm": 0, "efficiency_of_an_ideal_solar_cell_0.5_μm_thick_by_direct_absorption_percent": 0.0}, "structure": {"cell": {"a": 7.265, "b": 5.579, "c": 15.814, "beta": 102.31}, "sites": [["C", "2a", 0.0917, -0.026, 0.0935], ["C", "2a", 0.1594, 0.0118, 0.1907], ["C", "2a", 0.1716, 0.7083, 0.5574], ["C", "2a", 0.2047, 0.7937, 0.4057], ["C", "2a", 0.1893, 0.7706, 0.6436], ["C", "2a", 0.2521, 0.2545, 0.2088], ["C", "2a", 0.2344, 0.8603, 0.4993], ["C", "2a", 0.255, 0, 0.0474], ["C", "2a", 0.2724, 0.9889, 0.6721], ["C", "2a", 0.3186, 0.0778, 0.5299], ["C", "2a", 0.3384, 0.1428, 0.6161], ["C", "2a", 0.3513, 0.2434, 0.0669], ["C", "2a", 0.4141, 0.2812, 0.1638], ["H", "2a", 0.0187, 0.6054, 0.9316], ["H", "2a", 0.0268, 0.7967, 0.0819], ["H", "2a", 0.0418, 0.9996, 0.2233], ["H", "2a", 0.0541, 0.7939, 0.3759], ["H", "2a", 0.1065, 0.5394, 0.534], ["H", "2a", 0.1501, 0.3993, 0.1898], ["H", "2a", 0.1408, 0.6524, 0.6886], ["H", "2a", 0.2625, 0.8732, 0.2173], ["H", "2a", 0.2074, -0.0211, 0.9775], ["H", "2a", 0.2557, 0.6131, 0.397], ["H", "2a", 0.2737, 0.9202, 0.3703], ["H", "2a", 0.2536, 0.3877, 0.0403], ["H", "2a", 0.3678, 0.1978, 0.4853], ["H", "2a", 0.3578, 0.8579, 0.0697], ["H", "2a", 0.403, 0.3119, 0.6396], ["H", "2a", 0.4741, 0.2587, 0.0376], ["H", "2a", 0.5272, 0.1569, 0.1916], ["O", "2a", 0.1885, 0.9109, 0.8216], ["O", "2a", 0.2773, 0.3247, 0.7875], ["O", "2a", 0.4842, 0.5284, 0.1787], ["S", "2a", 0.2992, 0.0701, 0.7812], ["F", "2a", 0.322, 0.28, 0.2989]], "relaxed_in": "r²SCAN+rVV10", "starting_structure": "a measured one from the Crystallography Open Database"}, "ground_state": {"method": "r²SCAN+rVV10", "program": "dft", "energy_above_hull_meV_per_atom": 165, "magnetic_order": "none"}, "notes_on_the_results": {"notes": ["Every transition is moved up by 0.80 eV, which makes the least direct gap 5.20 eV, as in HSE06. The band gap in HSE06 is 5.08 eV, and without phonons nothing is absorbed between the two.", "The transition across r²SCAN+rVV10's least direct gap, at a point near k = (0.33, 0.4, −0.5), is weak: its Kane energy 2|p|²/m is 0.17 eV, as a mean over polarisations. The first transition at that point whose mean Kane energy is 1 eV or more lies 0.09 eV higher. But absorption is strong just above that gap, so the transition across the least direct gap doesn't describe the edge.", "Some polarisation reaches 1 per μm at 5.20 eV, and at 5.40 eV all of them do, a spread of 0.21 eV. The first polarisation lies along b and the last perpendicular to the bc plane, 90° apart.", "Up to 12 eV, the mean ε₂, smoothed by 0.1 eV, has a peak of 3.7 at 5.5 eV.", "The remaining notes are on the crystal's structure and ground state.", "The crystal's relaxation moved far from the starting structure.", "Its volume ends 8% smaller than in the measured structure from which it began. The calculation leaves out thermal and zero-point expansion."]}, "run_times": {"this_property": ["HSE06 single point with band energies (70 atoms, 8 k-points, bands at 6 k-points): 3.4 min on 16 vCPUs (Intel Xeon).", "r²SCAN+rVV10 single point with independent-particle optics (70 atoms, 32 k-points, 16-point k-mesh for the optics, 259 bands, k·p interpolation between the k-points): 74 s on 16 vCPUs (Intel Xeon).", "r²SCAN+rVV10 single point with independent-particle optics (70 atoms, 32 k-points, 1 k-point for the optics, 102 empty bands): 67 s on 16 vCPUs (Intel Xeon).", "Together these used 93 vCPU-minutes."]}}